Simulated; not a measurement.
{"formula": "Sr2SnTeSe5", "space_group": "Cmc2_1", "property": "plasma frequency and Fermi velocity", "method": {"name": "r²SCAN+rVV10", "program": "The DFT code and BoltzTraP2 26.3.1", "known_error": "In our tests on 28 metals, its plasma frequencies missed the measured ones by 13% in the median and were mostly too high, most of all in the magnets Fe and FeSn, at 1.7 and 2.6 times the measured."}, "notes": ["BoltzTraP2 interpolated the bands from 551 irreducible k-points. The sums over the Fermi surface are at 300 K, without spin–orbit coupling. The plasma frequency is Drude's, unscreened. All electrons are taken to have one mean free path λ, which isn't calculated. Correlations that make electrons heavier are left out."], "caution": "Some of these results are doubtful; see the notes after them.", "values": {"plasma_frequency_eV": 2.91, "rms_fermi_velocity_1e5_m_per_s": 9.12, "resistivity_times_mean_free_path_1e-16_ohm_m2": 53.5, "lowest_plasma_frequency_eV": 0.29, "highest_plasma_frequency_eV": 5.02, "resistivity_times_mean_free_path_along_best_axis_1e-16_ohm_m2": 18.1, "resistivity_times_mean_free_path_along_worst_axis_1e-16_ohm_m2": null}, "structure": {"cell": {"a": 4.687, "b": 17.575, "c": 12.686}, "sites": [["Sr", "4a", 0, 0.1084, 0], ["Sr", "4a", 0, 0.1294, 0.3542], ["Sn", "4a", 0, 0.4399, 0.2583], ["Te", "4a", 0, 0.2138, 0.6407], ["Se", "4a", 0, 0.0281, 0.6729], ["Se", "4a", 0, 0.288, 0.0405], ["Se", "4a", 0, 0.313, 0.3596], ["Se", "4a", 0, 0.3577, 0.6774], ["Se", "4a", 0, 0.4823, 0.9305]], "relaxed_in": "r²SCAN+rVV10", "starting_structure": "a calculated one from the Alexandria database"}, "ground_state": {"method": "r²SCAN+rVV10", "program": "dft", "energy_above_hull_meV_per_atom": 119, "magnetic_order": "none"}, "notes_on_the_results": {"notes": ["The plasma frequency is 5.02 eV along a, 0.49 along c and 0.29 along b, with a root mean square of 2.91. On their own k-mesh, these sums have 0.11 states per eV and atom at the Fermi level.", "The resistivity times λ is 18.1 × 10⁻¹⁶ Ω m² along a, 1600 along c and 4200 along b, with a harmonic mean of 53.5. A product of over 999 isn't given as a value, since it is only rough, and the k-mesh's noise can make it far too low.", "Its free electrons move almost only along one direction. Such a metal often opens a gap by a Peierls distortion, which needs a larger cell or less symmetry than the relaxation allows."]}, "run_times": {"this_property": ["r²SCAN+rVV10 single point with band energies, 7 runs (18 atoms, 120 k-points): from 26 s (bands at 34 k-points) to 2.6 min (bands at 320 k-points) on 16 vCPUs (AMD EPYC), summing to 11 min.", "BoltzTraP2, band interpolation and Boltzmann transport, 4 runs (18 atoms, 4 bands): from 2 s (34 irreducible k-points) to 3 s (551 irreducible k-points) on 4 vCPUs, summing to 10 s.", "Together these used 3.1 vCPU-hours."]}}